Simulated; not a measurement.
{"film": "NiSi", "face": "NiSi(111)", "precursor": "Ni(Me-amd)2", "co_reactants": ["SiH3Cl"], "abbreviations": {"HMe-amd": "N,N'-dimethylacetamidine, C4H10N2", "Me-amd": "N,N'-dimethylacetamidinate, C4H9N2"}, "about": "A calculated cycle of thermal atomic layer deposition (ALD), in growth on one face of the film itself, so it says nothing of nucleation on another material. Its values are calculated, and use a measurement only where they say so. The precursor and the process may never have been tried, and volatility wasn't calculated. * marks an adsorbed species, (g) a gas and (s) a solid. Formulas show which atoms are joined, and no multiple bonds.", "caveat": "In rev-vdW-DF2's tests of this slab with Cl, CO and an adatom, a finer k-mesh than the energies' moved an energy of adsorption by up to 0.01 eV (0.8%), a wider cell (where the site was the same) by 0.009 eV (0.7%), and more held layers by 0.03 eV (2.3%), where the percentages are of those energies' mean size.", "series": ["Thermal ALD on NiSi(111) with SiH3Cl, in which the metal's precursor changes", "Thermal ALD on NiSi(111) from Ni(Me-amd)2, in which the co-reactant changes", "Thermal ALD from Ni(Me-amd)2 and SiH3Cl, in which the film or its face changes"], "conditions": "Ni(Me-amd)2 at 10 Pa for 2 s, then SiH3Cl at 100 Pa for 10 s, each followed by 5 s in vacuum.", "method": {"slab": "The slab was cut from the crystal at rev-vdW-DF2's lattice (a = 5.156, b = 3.364, c = 5.600 Å), and is 8.2 Å thick, with its lowest 57% of atoms held and Ni and Si outermost. In rev-vdW-DF2 it had the lowest surface energy, by only 1 to 3%, of 39 endings of 9 low-index faces that aren't polar, each in its smallest cell, at chemical potentials midway between those of the film's equilibria with its two neighbouring solids.", "dft": "Plane-wave PAW DFT in our DFT code. Each adsorbed fragment and each step was calculated alone on a slab about 11 to 14 Å wide. Learned potentials proposed poses and paths, and rev-vdW-DF2 gave the structures and the adsorbates' harmonic vibrations. r²SCAN+rVV10, optB88-vdW and RPBE are single points on those. optB88-vdW is close kin to rev-vdW-DF2, so their agreement shows little. RPBE has no dispersion, and can leave a molecule unbound on those structures, which acts as a false barrier to its landing, so its kinetics means little for bulky precursors.", "network": "The steps were listed by rule: the loss of each ligand, the scissions of small fragments, chosen transfers of H and of ligands, and the ways to volatile products. A step outside that list may be faster. A metal complex or silane that any of our cycles doses is taken only in the pose in which it lands, even where a step makes it on the face. Some have a form that is lower by 0.2 to about 2 eV, so such a step can be far too slow. A larger ligand breaks down only by the one or two routes that a rough search with the learned potential PET-MAD found easiest, and takes H in one order. That choice matters: for one Ru precursor, adding other cycles' carbon fragments cut the growth 7 to 600 times, and the precursor's own deposition thousands of times.", "rates": "Harmonic transition-state theory, on the adsorbates' own modes less a saddle's lowest, with those under 50 cm⁻¹ raised to that, and ideal gases with their full entropy. There's no tunnelling, and equivalent paths count once. Diffusion and a molecule's landing in its adsorbed state are assumed to have no barrier. An atom joins or leaves a solid, with no barrier, as a bare adatom. On a flat face a lone one usually lies well above the solid, so the last ligand may leave more easily at a real step or island. A metal atom can also do so with one of the face's O, as at a kink, and in a further run with one halogen. Either can give etching, which may or may not be real. Where DFT's layers of a compound film's own elements, or of Al or Zn, gather into islands, atoms also pass straight between those and the solids, which can speed etching as well as growth, though a step's values are a lone adatom's. Other atoms first have to leave theirs.", "simulation": "Our own mean-field rate equations, with 15 sites a nm² and nothing fitted to measurements, ran from the clean face for up to 100 cycles. Residues can go on building up for thousands, so even a growth that isn't marked as still changing may later fall, or stop. By-products never return, one with a metal, Si or B but no C or H leaves no faster than its vapour pressure in that functional allows (where it isn't also a reactant, and the calculated solids and 100 Pa of O2 can make it up; RPBE's is often many powers of ten above the others', and can give false etching), and the face keeps its structure. In a cycle, residues stay on top and block the face, and a solid that their chemical potentials favour is only noted. The precursor was also run by itself, on the steps that all its cycles on this face share, and once more with its metal's carbides, nitrides, oxides and phosphides free to grow and one atomic layer of the film within reach. Any carbon of its own can also become graphite, with no barrier, in a third such run, and in no other. In those three its own O, and its N except on a nitride, are crowded as its other fragments are. No other solid has a surface of its own, so the model can miss the growth of an oxide that ends a real window. The cycles ended sooner only where they repeated exactly, or were very slow to integrate. Any others are marked as still changing if their deposit varied by over 5% plus 0.005 atoms a nm² in the last 30, unless they swing. A swing's mean can depend on the time steps. The metal and each calculated compound of the film's two elements can grow, with no barrier to nucleation or to mixing, though a bare metal atom reaches a compound only through its pure solid, and one atomic layer of the earlier film can react in each cycle, or in the whole of a reactant's run by itself. Many windows rest on that depth. Si or B that nothing takes up stays adsorbed, so its dose limits itself by assumption. Bare foreign adatoms that are under 1e-20 a site name no solid, unless the face also holds islands of them, or bare carbon chains.", "crowding": "A fragment's binding weakens as in DFT's layers of it, or of one with the same two or more atoms other than H, and steeply beyond the densest, which a small cell can make too sharp for a large ligand. Any other, and NH3, is raised by the layer's spreading pressure times its van der Waals footprint, and if it's volatile by at most its binding. Any attraction in DFT's layers is left out, unless single atoms gather into islands. A gas with a calculated vapour pressure counts as volatile above 1e-4 Pa, a sharp switch that can itself start or stop the growth. Only this cycle's own layers lend their curves, so another cycle on this face may crowd the same fragment differently. A molecule that may lie on top of the layer takes almost no room, so one that evaporates slowly can pile up past a layer. A metal complex's saddle is raised as its reactants are, and any other by the mean of its two sides. There are no hydrogen bonds between unlike species, so NH3 and H2O are hindered too much. In 5678 of our rev-vdW-DF2 calculations of a fragment or a saddle in a layer of another, made after this rule was chosen, the mean rise was 0.52 eV, and 0.80 eV by this rule, whose mean error was 0.50 eV (77% of the rises' mean size). 40% of those layers were of O, CO, Cl or F, and 75% on pure metals. A full layer can jam, since a step's products need their whole size in it, which can give a false lack of growth. Growth can be very sensitive to those sizes: making one residue 7% smaller cut one cycle's a hundredfold, and giving fragments that differ only in H their own sizes, in place of one, moved some onsets by over 200 K, in several functionals alike. The model also assumes that H crowds only H, that bare metal atoms crowd only each other, that a co-reactant's own O, N, halogen, Si, B, Al or Zn species crowd only each other (but for O beside a halide or oxide precursor), and that all the rest crowd each other. In DFT's layers those groups do crowd each other. The assumption stands in for a real layer's defects and for reactions on top of it, so the groups' amounts can add up to more than a real face holds. One further run has a single group. Where a layer was calculated in two cells, and its lone fragment binds more strongly in the wider one than in the narrower, that gain counts as part of the crowding here, also for the fragments that take its curve, and so isn't in the printed steps."}, "checks_against_measurements": ["This model missed our pass mark against published processes (70% of each outcome right, and temperatures within 50 K, better than guessing their median and 75% in order). So did an earlier version, whose cases guided its changes. It ran at its own doses, on flat faces, and is fitted to no case, but wasn't built blind to any. Growth counted, self-limited or not, at any temperature that the paper tried, unless one foreign solid stayed favoured. The figures are rev-vdW-DF2's. Its new cases are too few for a pass. Of 6 processes that grew the metal, it grew it in 3, but all of those are just old cases with one more dose. In 6 that grew an oxide or a nitride, it grew no metal, but nothing else either. For 7 precursors, its temperatures of decomposition were a mean 219 K from the published ones (42% of the absolute temperature; +162 K with its sign), or 120 K (23%; +40 K) if their carbon can become graphite, against 85 K for guessing their median. Many of the published ones are only upper bounds, and one is disputed. On the old cases, which are no test of the changes, it grew the metal in 19 of the 24 that did (RPBE in 4, and rev-vdW-DF2 in 2 if every adsorbate crowds every other), and wrongly in 3 of the 11 that didn't. It was off by 78 K (16%; +58 K) in 18 lowest reported temperatures of growth, against 47 K for guessing, and by 267 K (50%; +255 K) in 8 of decomposition, or 126 K (24%; +37 K) with graphite, against 86 K. Temperatures outside 50 to 650 °C count as those ends, and without graphite 9 of the 15 precursors didn't decompose below 650 °C. Most of the processes that grew the metal burn the ligands of Ru, Rh or Ir, and none confirms the model's growth from a chloride, or of a silicide or an aluminide.", "Against the tabulated enthalpies of 26 whole reactions of 12 precursors (halides, carbonyls and RuO₄), for each molecule of precursor, the mean absolute error was 1.57 eV (47% of the mean size) in rev-vdW-DF2, 1.59 (47%) in r²SCAN+rVV10, 1.94 (57%) in optB88-vdW and 1.76 (52%) in RPBE. Every one was too far uphill in every method, so the methods' spread doesn't show this error. VASP repeated three of them in all but RPBE, and was a further 0.05 to 0.36 eV uphill (2% to 13% of the error). In rev-vdW-DF2, 93 differences between them of over 0.3 eV (5.1 on average) were 15% off, and 95% had the right sign. So rev-vdW-DF2 missed our pass mark (0.5 eV and 15%). For 3 that burn two precursors' ligands, the mean absolute error was 5.53 eV (8.9% of the mean size) in rev-vdW-DF2, 4.46 (7.1%) in r²SCAN+rVV10, 5.67 (9.1%) in optB88-vdW and 4.88 (7.8%) in RPBE. So rev-vdW-DF2 missed our pass mark (the same).", "Against 15 barriers of small molecules on Ru, Rh, Ir and NiAl, derived from measurements (three are those of functionals that match molecular beams, one of them RPBE), the mean absolute error was 0.41 eV (46% of the mean size) in rev-vdW-DF2, 0.50 (55%) in r²SCAN+rVV10, 0.35 (39%) in optB88-vdW and 0.16 (18%) in RPBE. On average rev-vdW-DF2 put the 7 from the gas 0.56 eV (77%) too low, the 5 splittings on the surface 0.29 eV (31%) too low and the 3 recombinations 0.28 eV (22%) too high. In rev-vdW-DF2, 29 differences between them of over 0.2 eV (0.87 on average) were 58% off, and 86% had the right sign. So rev-vdW-DF2 missed our pass mark (0.2 eV and 25%, with differences under 50% off and 85% right in sign). RPBE met it. Trends between faces are barely tested. No measured case had a halogen, a precursor or a large ligand, or was on Mo or a silicide.", "Against 9 binding energies of H, O and small molecules on Ru, Rh and Ir, derived from measurements, the mean absolute error was 0.33 eV (29% of the mean size) in rev-vdW-DF2, 0.49 (43%) in r²SCAN+rVV10, 0.33 (29%) in optB88-vdW and 0.29 (25%) in RPBE. In rev-vdW-DF2, all of them were too strong. RPBE's error is mostly that of NH₃ and two alkanes, which it binds too weakly or not at all. In rev-vdW-DF2, 7 differences between them of over 0.2 eV (0.61 on average) were 25% off, and 100% had the right sign. So rev-vdW-DF2 missed our pass mark (0.2 eV and 25%, with differences under 50% off and 85% right in sign). Trends between faces are barely tested. No measured case had a halogen, a precursor or a large ligand, or was on Mo or a compound."], "this_network": {"fragments": 84, "steps": {"with a saddle": 122, "with no saddle on their lowest proposed path": 2, "with an estimated top": 1, "dropped, since a fragment of theirs falls apart by itself": 1}, "layers": 18}, "how_steps_are_given": "Each functional's list is the reaction energy and the barrier (electronic, in eV), and log10 of the rate constant per second at 200, 300 and 400 °C. All are for the bare face, and count from reactants that lie apart, so crowding changes them. A rate is the constant times each reactant's coverage, and a landing's is for one site at its dose's pressure. The bonds and the prefactor are rev-vdW-DF2's, and the prefactor goes with the electronic barrier at 300 °C. The lists of fastest steps rank only scissions, chosen transfers and desorption, and not additions or most other reverse steps, which may be faster.", "cycle": {"simulation": "rev-vdW-DF2's at 150 °C", "outcome": "unlimited growth, off the film's composition, with solid C favoured", "its last cycle's balance for each Ni atom, to two figures, without traces but with side reactions, which an endless supply of gas can make huge": "Ni(Me-amd)2(g) → Ni(s) + 2 CH3NC(CH3)NCH2(g) + H2(g)", "doubt": "For its gases to leave at 150 °C, the model's crowding has to weaken their binding: CH3NC(CH3)NCH2's by at least 1.4 eV. On a real face they may stay, or react in another way.", "route": "One closed route along that cycle's net flows, for one unit of Ni. Others run beside it, so its net reaction needn't be the balance. On balance this route takes up no SiH3Cl.", "net": {"reaction": "Ni(Me-amd)2(g) → Ni(s) + 2 CH3NC(CH3)NCH2(g) + H2(g)", "electronic energy, and free energy at 200, 300 and 400 °C with each gas at 1 bar, in eV": {"rev-vdW-DF2": [1.84, 0.12, -0.17, -0.46], "r²SCAN+rVV10": [2.14, 0.43, 0.13, -0.16], "optB88-vdW": [1.84, 0.13, -0.17, -0.46], "RPBE": [1.48, -0.24, -0.53, -0.83]}, "agreement": "The functionals disagree on the sign at 300 °C, where they differ by up to 0.66 eV, or 264% of its mean size.", "by_other_methods": {"about": "Enthalpy at 298 K, partly from measurement. The gases and the solid's free atoms are in each method, in Gaussians, with rev-vdW-DF2's vibrations. The atoms condense by their elements' measured enthalpies of sublimation (CRC Handbook, 2000), and a compound forms from its elements in rev-vdW-DF2. It has no spin–orbit coupling, whose lowering of a heavy atom would put deposition further downhill. No rate or simulation uses it. Against the tabulated enthalpies of 12 reductions of gaseous halides and oxides by H₂, the mean absolute error was 0.46 eV (20% of the mean size) in ωB97M-V, 0.55 (23%) in ωB97M(2) and 0.35 (15%) in CCSD(T). So ωB97M-V missed our pass mark (0.5 eV and 15%). On the 26 reactions by which the slabs' methods were checked, the mean absolute error was 0.72 eV (21% of the mean size) in ωB97M-V, 0.85 (25%) in ωB97M(2) and 0.32 (9.4%) in CCSD(T). On the 3 that burn ligands, the mean absolute error was 1.68 eV (2.7% of the mean size) in ωB97M-V, 1.68 (2.7%) in ωB97M(2) and 0.32 (2.1%) in CCSD(T) (on the 1 that gave a value). No scored case had Rh or Ir. The double hybrid ωB97M(2) can break down on Ni and Co complexes: it gives 4.0 eV for Ni(CO)4 → Ni + 4 CO, over twice CCSD(T)'s 1.9. No scored case had Co.", "enthalpy_at_25_°C_eV": {"CCSD(T)": 1.85, "ωB97M-V": 1.36, "ωB97M(2)": 2.3}}}, "doses": [{"dose": "Ni(Me-amd)2", "sum": "Ni(Me-amd)2(g) → Ni(s) + 2 CH3NC(CH3)NCH2(g) + H2(g)", "steps": [{"step": "Ni(Me-amd)2(g) → Ni(Me-amd)2*", "rev-vdW-DF2": [-4.87, 0.0, 3.7, 3.7, 3.7], "r²SCAN+rVV10": [-5.34, 0.0, 3.7, 3.7, 3.7], "optB88-vdW": [-4.96, 0.0, 3.7, 3.7, 3.7], "RPBE": [-2.36, 0.0, 3.7, 3.7, 3.7]}, {"step": "Ni(Me-amd)2* → Ni(Me-amd)* + Me-amd*", "rev-vdW-DF2": [-1.25, 0.2, 10.7, 11.1, 11.3], "r²SCAN+rVV10": [-1.33, 0.25, 10.2, 10.7, 11.0], "optB88-vdW": [-1.16, 0.21, 10.6, 11.0, 11.3], "RPBE": [-1.64, 0.15, 11.2, 11.5, 11.7], "bonds_at_the_saddle": "Ni–N 2.19 Å", "log10_prefactor": 12.9}, {"step": "Ni(Me-amd)* → Ni(CH3NC(CH3)NCH2)* + H*", "times": "2", "rev-vdW-DF2": [-0.38, 1.35, 0.0, 2.3, 3.9], "r²SCAN+rVV10": [-0.54, 1.31, 0.5, 2.7, 4.2], "optB88-vdW": [-0.41, 1.43, -0.8, 1.6, 3.3], "RPBE": [-0.27, 1.48, -1.4, 1.1, 2.9], "bonds_at_the_saddle": "C–H 1.69 Å", "log10_prefactor": 14.1}, {"step": "Ni(CH3NC(CH3)NCH2)* → Ni* + CH3NC(CH3)NCH2*", "times": "2", "rev-vdW-DF2": [0.2, 0.81, 3.2, 4.7, 5.7], "r²SCAN+rVV10": [0.24, 0.83, 3.0, 4.6, 5.6], "optB88-vdW": [0.23, 0.88, 2.5, 4.1, 5.3], "RPBE": [0.39, 1.14, -0.3, 1.8, 3.3], "bonds_at_the_saddle": "Ni–N 3.02 Å", "log10_prefactor": 11.8}, {"step": "Ni* + Me-amd* → Ni(Me-amd)*", "rev-vdW-DF2": [0.07, 0.7, 5.7, 7.0, 7.9], "r²SCAN+rVV10": [0.13, 0.78, 4.8, 6.2, 7.2], "optB88-vdW": [0.06, 0.68, 5.9, 7.1, 8.0], "RPBE": [-0.15, 0.57, 7.1, 8.1, 8.8], "bonds_at_the_saddle": "Ni–N 2.04 Å", "log10_prefactor": 13.1}, {"step": "CH3NC(CH3)NCH2* → CH3NC(CH3)NCH2(g)", "times": "2", "rev-vdW-DF2": [3.27, 3.27, -13.8, -8.0, -3.9], "r²SCAN+rVV10": [3.65, 3.65, -17.9, -11.3, -6.7], "optB88-vdW": [3.28, 3.28, -14.0, -8.1, -4.0], "RPBE": [1.87, 1.87, 1.1, 4.3, 6.6], "log10_prefactor": 20.7}, {"step": "2 H* → H2*", "rev-vdW-DF2": [1.15, 1.33, -0.4, 2.0, 3.7], "r²SCAN+rVV10": [1.43, 1.52, -2.3, 0.4, 2.3], "optB88-vdW": [1.15, 1.39, -1.0, 1.5, 3.2], "RPBE": [1.08, 1.35, -0.6, 1.8, 3.5], "bonds_at_the_saddle": "H–H 0.88 Å", "log10_prefactor": 13.7}, {"step": "H2* → H2(g)", "rev-vdW-DF2": [0.07, 0.07, 10.9, 10.9, 10.8], "r²SCAN+rVV10": [0.06, 0.06, 11.0, 11.0, 10.9], "optB88-vdW": [0.08, 0.08, 10.7, 10.7, 10.7], "RPBE": [-0.02, 0.0, 11.8, 11.6, 11.4], "log10_prefactor": 11.5}, {"step": "Ni* → Ni(s)", "reaction_energy_eV": {"rev-vdW-DF2": 0.51, "r²SCAN+rVV10": 0.51, "optB88-vdW": 0.49, "RPBE": 0.59}}]}]}, "competing_reactions": {"fastest_steps_of_each_reactant_and_ligand": {"Ni(Me-amd)2*": [{"step": "Ni(Me-amd)2* → Ni(Me-amd)* + Me-amd*", "values": "as above"}, {"step": "Ni(Me-amd)2* → Ni(CH3NC(CH3)NCH2)(Me-amd)* + H*", "rev-vdW-DF2": [-1.02, 1.41, -1.2, 1.2, 2.8], "r²SCAN+rVV10": [-1.19, 1.48, -2.0, 0.5, 2.3], "optB88-vdW": [-1.0, 1.42, -1.4, 1.0, 2.7], "RPBE": [-1.09, 1.4, -1.2, 1.2, 2.9], "bonds_at_the_saddle": "C–H 1.92 Å", "log10_prefactor": 13.5}, {"step": "Ni(Me-amd)2* + H* → Ni(Me-amd)* + HMe-amd*", "rev-vdW-DF2": [-0.93, 1.67, -3.2, -0.1, 2.0], "r²SCAN+rVV10": [-0.96, 1.92, -5.8, -2.3, 0.1], "optB88-vdW": [-0.79, 1.73, -3.8, -0.6, 1.6], "RPBE": [-1.16, 1.53, -1.6, 1.1, 3.1], "bonds_at_the_saddle": "Ni–N 3.06 Å, N–H 1.31 Å", "log10_prefactor": 14.6}, {"step": "Ni(Me-amd)2* → Ni(Me-amd)2(g)", "rev-vdW-DF2": [4.87, 4.87, -28.4, -19.6, -13.4], "r²SCAN+rVV10": [5.34, 5.34, -33.3, -23.7, -16.9], "optB88-vdW": [4.96, 4.96, -29.3, -20.4, -14.1], "RPBE": [2.36, 2.36, -1.6, 2.5, 5.4], "log10_prefactor": 23.3}], "SiH3Cl*": [{"step": "SiH3Cl* → SiH3Cl(g)", "rev-vdW-DF2": [0.35, 0.35, 11.6, 12.1, 12.4], "r²SCAN+rVV10": [0.37, 0.37, 11.5, 12.0, 12.3], "optB88-vdW": [0.41, 0.41, 11.0, 11.6, 11.9], "RPBE": [-0.18, 0.0, 13.0, 13.1, 13.1], "log10_prefactor": 15.2}, {"step": "SiH3Cl* → SiH2Cl* + H*", "rev-vdW-DF2": [-1.26, 0.17, 9.8, 10.1, 10.3], "r²SCAN+rVV10": [-1.47, 0.14, 10.2, 10.4, 10.6], "optB88-vdW": [-1.24, 0.22, 9.2, 9.6, 9.9], "RPBE": [-1.21, 0.27, 8.8, 9.3, 9.6], "bonds_at_the_saddle": "Si–H 1.50 Å", "log10_prefactor": 11.6}, {"step": "SiH3Cl* → SiH3* + Cl*", "rev-vdW-DF2": [-1.33, 6.8, 7.7, 8.3], "r²SCAN+rVV10": [-1.53, 0.44, 7.2, 8.0, 8.6], "optB88-vdW": [-1.3, 0.55, 6.1, 7.1, 7.8], "RPBE": [-1.27, 0.61, 5.5, 6.6, 7.4], "bonds_at_the_saddle": "Si–Cl 2.31 Å", "log10_prefactor": 11.9}], "Me-amd*": [{"step": "Me-amd* → CH3CNCH3* + CH3N*", "rev-vdW-DF2": [-0.45, 0.5, 8.3, 9.1, 9.7], "r²SCAN+rVV10": [-0.49, 0.49, 8.4, 9.2, 9.8], "optB88-vdW": [-0.49, 8.6, 9.4, 9.9], "RPBE": [-0.49, 0.65, 6.8, 7.8, 8.6], "bonds_at_the_saddle": "N–C 1.89 Å", "log10_prefactor": 13.6}, {"step": "Me-amd* → CH3NC(CH3)NCH2* + H*", "rev-vdW-DF2": [-0.11, 1.38, 0.0, 2.3, 3.9], "r²SCAN+rVV10": [-0.18, 1.45, -0.8, 1.6, 3.3], "optB88-vdW": [-0.12, 1.37, 0.1, 2.3, 3.9], "RPBE": [-0.03, 1.58, -2.1, 0.5, 2.3], "bonds_at_the_saddle": "C–H 2.92 Å", "log10_prefactor": 14.4}]}, "the_precursor_alone": {"about": "One dose and purge of the precursor on the clean face at 400 °C, in rev-vdW-DF2's simulation.", "gases_given_off_less_taken_up_per_nm2": {"CH3NC(CH3)NCH2(g)": 18000, "Ni(Me-amd)2(g)": -9600, "H2(g)": 9500, "CH3CHNCH3(g)": 620, "HCN(g)": 590, "HMe-amd(g)": 72, "CH2NH(g)": 22}, "left_on_each_nm2": {"Ni*": 7.8, "N*": 3.9, "Ni(CH3NC(CH3)NCH2)*": 0.97, "CCN*": 0.4}, "one_of_its_routes": "Ni(Me-amd)2(g) → Ni(s) + 2 CH3NC(CH3)NCH2(g) + H2(g)", "steps": [{"step": "Ni(Me-amd)2(g) → Ni(Me-amd)2*", "values": "as above"}, {"step": "Ni(Me-amd)2* → Ni(Me-amd)* + Me-amd*", "values": "as above"}, {"step": "Ni(Me-amd)* → Ni(CH3NC(CH3)NCH2)* + H*", "times": "2", "values": "as above"}, {"step": "Ni(CH3NC(CH3)NCH2)* → Ni* + CH3NC(CH3)NCH2*", "times": "2", "values": "as above"}, {"step": "Ni* + Me-amd* → Ni(Me-amd)*", "values": "as above"}, {"step": "CH3NC(CH3)NCH2* → CH3NC(CH3)NCH2(g)", "times": "2", "values": "as above"}, {"step": "2 H* → H2*", "values": "as above"}, {"step": "H2* → H2(g)", "values": "as above"}, {"step": "Ni* → Ni(s)", "values": "as above"}]}, "by_thermodynamics": {"about": "Each reactant's most favourable overall reaction by itself or with the film, whatever its rate, among the calculated solids and this network's gases, by rev-vdW-DF2's free energy at 300 °C.", "Ni(Me-amd)2": {"reaction": "23 NiSi(s) + Ni(Me-amd)2(g) → 12 Ni2Si(s) + Si3N4(s) + 8 SiC(s) + 9 H2(g)", "electronic energy, and free energy at 200, 300 and 400 °C with each gas at 1 bar, in eV": {"rev-vdW-DF2": [-8.22, -13.68, -14.43, -15.18], "r²SCAN+rVV10": [-9.9, -15.35, -16.11, -16.86], "optB88-vdW": [-9.29, -14.75, -15.51, -16.26], "RPBE": [-4.71, -10.17, -10.93, -11.68]}, "agreement": "The functionals agree on the sign at 300 °C, where they differ by up to 5.18 eV, or 36% of its mean size."}, "SiH3Cl": {"reaction": "3/4 NiSi(s) + SiH3Cl(g) → 3/4 NiSi2(s) + 1/4 SiCl4(g) + 3/2 H2(g)", "electronic energy, and free energy at 200, 300 and 400 °C with each gas at 1 bar, in eV": {"rev-vdW-DF2": [-0.2, -0.54, -0.6, -0.66], "r²SCAN+rVV10": [-0.25, -0.59, -0.65, -0.71], "optB88-vdW": [-0.09, -0.43, -0.49, -0.55], "RPBE": [-0.02, -0.36, -0.42]}}}, "decomposition_in_the_gas": {"method": "Single points in Gaussian bases in our DFT code, on PBE0-D3(BJ) structures, for the single steps that a search with the learned potential OrbMol-v2 found likeliest. Saddles have transition-state theory's rates, and bonds that break without one a ceiling, from rejoining at every collision. The rates are for 10 Pa of the vapour in 100 Pa of N2, and are forward ones alone, so less is lost where the products rejoin. Surfaces, chains and routes of several steps aren't counted, and can be far faster. Against 5 measured rates of silanes' and aluminium alkyls' eliminations at high pressure, the rates were off by a mean factor of 18.1 in ωB97M-V, 19.8 in PBE0-D3(BJ) and 86.0 in r²SCAN-D4. As free-energy barriers, in ωB97M-V, 8 differences between them of over 0.2 eV (0.68 on average) were 29% off, and 100% had the right sign. So ωB97M-V missed our pass mark (tenfold, with differences under 50% off and 85% right in sign). No transition metal's rate was checked, nor the slowing at low pressure. These rates aren't in the simulation.", "Ni(Me-amd)2": {"fastest_at_400_°C": "Ni(Me-amd)2 → NiH(Me-amd) + CH3NC(CH3)NCH2", "doubts": ["Some of these results are doubtful; see the notes after them."], "log10 of a ceiling on the calculated channels' forward rate per second at 200, 300 and 400 °C": {"ωB97M-V": [-7.4, -2.3, 1.3], "PBE0-D3(BJ)": [-8.8, -3.4, 0.4], "r²SCAN-D4": [-7.5, -3.5, -0.3], "ωB97M(2)": [-10.5, -4.7, -1.8], "CCSD(T)": [-9.3, -5.1, -1.8]}, "notes_on_the_results": {"doubts": ["The fastest channel, Ni(Me-amd)2 → NiH(Me-amd) + CH3NC(CH3)NCH2, needs a change of spin, so its real rate may be lower by many powers of ten.", "ωB97M-V's energy of Ni(Me-amd)2 → NiH(Me-amd) + CH3NC(CH3)NCH2 is 43 kJ/mol below CCSD(T)'s 326 (both electronic), so the main value is unsure.", "The energy of Ni(Me-amd)2 → NiH(Me-amd) + CH3NC(CH3)NCH2 by ωB97M(2) lies 43 kJ/mol outside the other functionals' 283 to 305 (all electronic). Either side may be wrong."]}}, "SiH3Cl": {"fastest_at_400_°C": "SiH3Cl → SiHCl + H2", "log10 of the calculated channels' forward rate per second at 200, 300 and 400 °C": {"ωB97M-V": [-16.1, -11.2, -7.7], "PBE0-D3(BJ)": [-14.9, -10.2, -6.9], "r²SCAN-D4": [-14.4, -9.8, -6.6], "ωB97M(2)": [-17.2, -12.1, -8.5], "CCSD(T)": [-16.5, -11.5, -8.0]}}}}, "simulated_growth": {"about": "Simulated every 25 °C. Growth is the metal's atoms a nm² in the last cycle, and counts from 0.15. It's unlimited, as in chemical vapour deposition, if it's over 30 or if a dose of the precursor by itself still deposits over a quarter as much after 200 to 1,900 s of it, on the shared steps, which lack any traps or routes that this cycle's add. That deposit may then still be changing, by tenfold or more. What one reactant deposits otherwise is named at about that share, and etching is a net loss of the metal. Such rates assume an endless supply of gas. Self-limited growth needn't be saturated, since the cycle may clear the residues that stop a reactant by itself. A window is where growth is self-limited, the metal's share of the deposit is within 9 at.% of the film's, the precursor doesn't go on depositing with its residues, and no foreign solid is named. One is named only if it's favoured at the end of every dose (in unlimited growth, of the precursor's), among the elements and the incomplete set of compounds, nearly all binary, that were calculated. The face also has to hold over one atom a nm² of each of its foreign elements, even if only in whole ligands, so a solid may be favoured within a window too. Of several, the one that gains most for each of its atoms is named, though another may be more stable. Wherever growth passed those tests as self-limited, up to five cycles were also run with the precursor's dose 100 times as long, and likewise with that of any co-reactant with Al or Zn. The precursor's part of a deposit is its metal, and that co-reactant's is all the rest. Unless that part was then under 4.5 atoms a nm², or under 7.5 times the usual growth, whole runs followed with the dose 10 and 100 times as long, and one that swings gives its mean. A rise from one length to the next is steep if each usual dose's length adds over 0.15 atoms a nm², and over a quarter of the usual growth. Growth doesn't count as self-limited where that part passes 45 atoms a nm² (80 for the precursor on a metal, with a co-reactant of Si or B, or with one of Al or Zn where the precursor alone deposits under 0.15) with or after a steep rise, even if it then levels off. Where the hundredfold dose gave under 45, but over 13.5 and over 22.5 times the usual growth, a dose 1,000 times as long was run too, which counts only if its own rise is steep. All those runs start from the clean face, which a longer dose can poison sooner, so a rise can be missed. The amounts are given up to 400 °C, and not for the further runs. All four functionals put every checked deposition from a halide, a carbonyl or RuO4 too far uphill, by about half of its enthalpy's mean size, so a lack of growth, or etching, may be false even where they agree.", "doubt": "Any metal from the precursor by itself grows at this compound face's rates, though it would soon cover the face, so such growth may be false. As the precursor lands, a ligand already lets go of much of its hold on the metal, so its binding includes that, and its first barriers aren't those of the whole molecule. Whether a search finds such a form is partly chance, and can make similar precursors' binding differ by over 2 eV. The precursor's carbon has no sink in the model's main runs, so any that stays shuts the face, and limits the growth by assumption. A lack of deposition by the precursor alone, or a window's upper end, is therefore no sign that it's stable. In the other limit, if its carbon can also become graphite with no barrier, which may be too easy, the precursor alone first goes on depositing at 150 °C in rev-vdW-DF2. Only bare C atoms and chains become graphite, so any other fragments can jam the face, and delay that by over 100 K. Growth counts as self-limited at 425 °C in r²SCAN+rVV10, though it's unlimited at a lower temperature. Only thresholds tell the two apart, so it may still rise in step with the dose. ", "rev-vdW-DF2": {"outcomes": {"50 to 125 °C": "no growth of NiSi, with solid C favoured", "150 to 450 °C": "unlimited growth, off the film's composition, with solid C favoured", "475 to 650 °C": "unlimited growth, off the film's composition, with solid C favoured; the precursor by itself deposits more if its residues can form Ni3C (which is unstable to its elements at 300 °C, and so stands for an impure film)"}, "°C": [100, 150, 200, 250, 300, 350, 400], "Ni in a cycle": [0, 0.76, 3.9, 54, 260, 550, 2200], "Si in a cycle": [0, 0, 0, 0, 0.013, 0.047, 0.13], "Ni from the precursor alone, with no sink for its carbon": [0, 0.31, 4.5, 52, 360, 820, 15], "the same if its residues can form solids": [0, 0.31, 4.5, 51, 350, 790, 50], "Ni from the precursor alone, if its residues can form solids, and its carbon graphite, with no barrier": [0, 0.31, 4.5, 51, 410, 2300, 8700], "still_changing_in_the_last_cycle": "125 and 300 to 375 °C", "C left in broken ligands by its first dose": [18, 17, 8.3, 21, 11, 8.9, 4.7], "at_125_°C_where_the_cycles_give_no_growth": {"left_on_each_nm2": {"Ni*": 7.8, "SiN(C(CH3)(NCH3))(CH3)*": 2.8, "H*": 2.6, "Ni(Me-amd)*": 2.6}, "most_limiting_step": "Ni(Me-amd)* → Ni(CH3NC(CH3)NCH2)* + H*, in the dose and purge of SiH3Cl. Its barrier on the bare face is 1.35 eV. Made ten times faster both ways, it raises the growth a few cycles later from 0.12 to 0.87, the most of 8 tried that pile up no residue. Over the last 20 of 200 more cycles the mean growth is 0.92 with that haste, and 0.13 without."}}, "r²SCAN+rVV10": {"outcomes": {"50 to 75 °C": "no growth of NiSi, with solid Si3N4 favoured", "100 to 125 °C": "no growth of NiSi, with solid C favoured", "150 to 400 °C": "unlimited growth, off the film's composition, with solid C favoured", "425 °C": "self-limited growth, off the film's composition, with solid C favoured", "450 to 525 °C": "no growth of NiSi, with solid C favoured", "550 °C": "no growth of NiSi, with solid C favoured; the precursor by itself deposits more if its residues can form Ni3C (which is unstable to its elements at 300 °C, and so stands for an impure film)", "575 to 600 °C": "unlimited growth, off the film's composition, with solid C favoured", "625 to 650 °C": "unlimited growth, off the film's composition, with solid C favoured; the precursor by itself deposits more if its residues can form Ni3C (which is unstable to its elements at 300 °C, and so stands for an impure film)"}, "°C": [100, 150, 200, 250, 300, 350, 400], "Ni in a cycle": [0, 0.75, 6.5, 92, 280, 83, 120], "Si in a cycle": [0, 0, 0.019, 0, 0, 0.011, 0.045], "Ni from the precursor alone, with no sink for its carbon": [0, 0.82, 8.7, 62, 400, 130, 1.5], "the same if its residues can form solids": [0, 0.82, 8.7, 62, 400, 100, 4.7], "Ni from the precursor alone, if its residues can form solids, and its carbon graphite, with no barrier": [0, 0.82, 8.7, 63, 440, 1200, 3000], "still_changing_in_the_last_cycle": "150 and 300 to 500 °C", "C left in broken ligands by its first dose": [19, 18, 19, 19, 18, 11, 7.9], "at_125_°C_where_the_cycles_give_no_growth": {"left_on_each_nm2": {"Ni*": 7.8, "CH2N*": 6.5, "SiN(C(CH3)(NCH3))(CH3)*": 2.8, "H*": 2.7}, "most_limiting_step": "Ni(Me-amd)* → Ni(CH3NC(CH3)NCH2)* + H*, in the dose and purge of SiH3Cl. Its barrier on the bare face is 1.31 eV. Made ten times faster both ways, it raises the growth a few cycles later from 0.091 to 0.44, the most of 6 tried that pile up no residue. Over the last 20 of 200 more cycles the mean growth is 1.7 with that haste, and 0.13 without."}}, "optB88-vdW": {"outcomes": {"50 to 150 °C": "no growth of NiSi, with solid C favoured", "175 °C": "unlimited growth, off the film's composition, with solid C favoured", "200 to 225 °C": "unlimited growth, off the film's composition, with solid C favoured; the precursor by itself deposits more if its residues can form Ni3C (which is unstable to its elements at 300 °C, and so stands for an impure film)", "250 °C": "unlimited growth, off the film's composition, with solid C favoured", "275 °C": "unlimited growth, off the film's composition, with solid C favoured; the precursor by itself deposits more if its residues can form Ni3C (which is unstable to its elements at 300 °C, and so stands for an impure film)", "300 to 375 °C": "unlimited growth, off the film's composition, with solid C favoured", "400 to 650 °C": "unlimited growth, off the film's composition, with solid C favoured; the precursor by itself deposits more if its residues can form Ni3C (which is unstable to its elements at 300 °C, and so stands for an impure film)"}, "°C": [100, 150, 200, 250, 300, 350, 400], "Ni in a cycle": [0, 0.14, 0.61, 0.46, 1.7, 22, 1200], "Si in a cycle": [0, 0, 0, 0.0086, 0.028, 0.076, 0.19], "Ni from the precursor alone, with no sink for its carbon": [0, 0.058, 0.71, 2.7, 1.7, 14, 150], "the same if its residues can form solids": [0, 0.058, 1.2, 2.4, 1.7, 13, 480], "Ni from the precursor alone, if its residues can form solids, and its carbon graphite, with no barrier": [0, 0.058, 1.2, 3.7, 45, 370, 1800], "still_changing_in_the_last_cycle": "200 to 275 and 325 to 350 °C", "C left in broken ligands by its first dose": [18, 18, 12, 5.7, 3.7, 2.3, 0.9], "at_150_°C_where_the_cycles_give_no_growth": {"left_on_each_nm2": {"Ni*": 6.9, "SiN(C(CH3)(NCH3))(CH3)*": 2.8, "H*": 2.6, "Ni(Me-amd)*": 1.7}, "most_limiting_step": "Ni(Me-amd)* → Ni(CH3NC(CH3)NCH2)* + H*, in the dose and purge of SiH3Cl. Its barrier on the bare face is 1.43 eV. Made ten times faster both ways, it raises the growth a few cycles later from 0.13 to 0.6, the most of 12 tried that pile up no residue. Over the last 20 of 200 more cycles the mean growth is 0.47 with that haste, and 0.12 without."}}, "RPBE": {"outcomes": {"50 to 75 °C": "no growth of NiSi, with solid Si3N4 favoured", "100 °C": "no growth of NiSi, with solid C favoured", "125 °C": "no growth of NiSi, with solid Si3N4 favoured", "150 to 225 °C": "no growth of NiSi, with solid C favoured", "250 to 650 °C": "unlimited growth, off the film's composition, with solid C favoured"}, "°C": [100, 150, 200, 250, 300, 350, 400], "Ni in a cycle": [0, 0.024, 0.041, 0.44, 5.4, 87, 980], "Si in a cycle": [0, 0.0086, 0.01, 0.011, 0.01, 0, 0], "Ni from the precursor alone, with no sink for its carbon": [0.015, 0.015, 0.037, 0.45, 5.4, 87, 980], "Ni from the precursor alone, if its residues can form solids, and its carbon graphite, with no barrier": [0.015, 0.015, 0.037, 0.44, 5.4, 87, 980], "still_changing_in_the_last_cycle": "100 to 200 °C", "earlier_cycles_that_did_grow_where_the_last_doesn't,_if_ten_or_more": {"150 °C": 16, "225 °C": 24}, "C left in broken ligands by its first dose": [13, 7.0, 0.88, 1.7, 11, 7.1, 1.9], "at_225_°C_where_the_cycles_give_no_growth": {"left_on_each_nm2": {"Ni*": 7.8, "NiCl*": 2.9, "Ni(CH3NC(CH3)NCH2)*": 2.8, "H*": 0.22}, "most_limiting_step": "Ni(CH3NC(CH3)NCH2)* → Ni* + CH3NC(CH3)NCH2*, in the dose and purge of Ni(Me-amd)2. Its barrier on the bare face is 1.14 eV. Made ten times faster both ways, it raises the growth a few cycles later from 0.13 to 0.27, the most of 10 tried that pile up no residue. Over the last 20 of 200 more cycles the mean growth is 0.27 with that haste, and 0.14 without. It makes a bare adatom, which real growth may not need."}}, "rev-vdW-DF2, if every adsorbate crowds every other": {"50 to 125 °C": "no growth of NiSi, with solid Si3N4 favoured", "150 °C": "no growth of NiSi, with solid C favoured", "175 °C": "no growth of NiSi, with solid Si3N4 favoured", "200 °C": "no growth of NiSi, with solid C favoured", "225 °C": "growth, off the film's composition, with solid C favoured; the deposit rises steeply with a longer dose of Ni(Me-amd)2, to several layers", "250 to 650 °C": "unlimited growth, off the film's composition, with solid C favoured"}, "rev-vdW-DF2, if a metal atom can join or leave the film with one halogen, as at a kink": {"50 to 125 °C": "no growth of NiSi, with solid C favoured", "150 to 450 °C": "unlimited growth, off the film's composition, with solid C favoured", "475 to 650 °C": "unlimited growth, off the film's composition, with solid C favoured; the precursor by itself deposits more if its residues can form Ni3C (which is unstable to its elements at 300 °C, and so stands for an impure film)"}}, "one_simulated_cycle": {"about": "Cycle 100 of rev-vdW-DF2's simulation at 150 °C, on each nm². Only the largest amounts are given.", "doses": [{"dose": "Ni(Me-amd)2", "gases_given_off_less_taken_up": {"CH3NC(CH3)NCH2(g)": 1.4, "Ni(Me-amd)2(g)": -0.76, "H2(g)": 0.29}, "left_after_its_purge": {"Ni*": 7.8, "SiN(C(CH3)(NCH3))(CH3)*": 2.8, "H*": 2.6, "Ni(Me-amd)*": 2.5, "Ni(CH3NC(CH3)NCH2)*": 0.38, "CH2*": 0.2}, "change_in_solids": {"Ni(s)": 0.69}}, {"dose": "SiH3Cl", "gases_given_off_less_taken_up": {"H2(g)": 0.47, "CH3NC(CH3)NCH2(g)": 0.067}, "left_after_its_purge": {"Ni*": 7.8, "SiN(C(CH3)(NCH3))(CH3)*": 2.8, "H*": 2.6, "Ni(Me-amd)*": 1.6, "Ni(CH3NC(CH3)NCH2)*": 1.2, "CH2*": 0.2}, "change_in_solids": {"Ni(s)": 0.067}}]}, "simulated_window_up_to_400_°C": {"rev-vdW-DF2": "none", "r²SCAN+rVV10": "none", "optB88-vdW": "none", "RPBE": "none", "agreement": "No functional has one.", "rev-vdW-DF2, if every adsorbate crowds every other": "none", "rev-vdW-DF2, if a metal atom can join or leave the film with one halogen, as at a kink": "none"}}